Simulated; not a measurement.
{"formula": "Ba3Mg2Sb4", "space_group": "C2/m", "property": "surface energy and work function", "of": {"face": "(1 1 -2)", "termination": "Mg, with Sb at 0.29 Å beneath it as cut"}, "method": {"name": "r²SCAN+rVV10 on a slab", "program": "dft", "known_error": "In our r²SCAN tests, work functions were 0.2 eV too low on average and up to 0.7 (37 faces of 16 crystals), and five elements' mean surface energies within 21% of measurement; compounds' are untested."}, "notes": ["The surface stress is rough: in our test on one face of a metal, it went from 0.8 to 1.9 N/m with the mesh and the thickness.", "The cut breaks 9.5 Ba–Sb (3.48 to 3.72 Å), 3.8 Ba–Mg (3.81 to 3.83 Å), 1.9 Mg–Sb (2.89 Å) and 1.0 Sb–Sb (2.84 Å) bonds per nm², for the two new faces together.", "The slab is bare and stoichiometric. A learned potential (PET-OMat) chose its cut and starting positions, from which r²SCAN+rVV10 relaxed it. A reconstruction may have been missed, and no other thickness was tried.", "The values leave out spin–orbit coupling."], "caution": "The crystal's structure or ground state is in some doubt; see the notes after the results.", "structure": {"cell": {"a": 18.062, "b": 4.847, "c": 7.8, "beta": 112.28}, "sites": [["Ba", "2a", 0, 0, 0], ["Ba", "4i", 0.1403, 0, 0.5727], ["Mg", "4i", 0.3234, 0, 0.024], ["Sb", "4i", 0.2076, 0, 0.1935], ["Sb", "4i", 0.4892, 0, 0.3102]], "relaxed_in": "r²SCAN+rVV10", "starting_structure": "a calculated one from the Open Quantum Materials Database", "slab": {"atoms": 36, "thickness_A": 12.0, "surface_cell": {"a": 9.35, "b": 11.91, "gamma": 109.5}}}, "values": {"surface_energy_J_per_m2": 0.61, "work_function_eV": 3.8, "tensile_surface_stress_averaged_over_directions_N_per_m": 0.4, "outer_atoms_move_out_from_slab_middle_A": {"Mg": -0.38}}, "ground_state": {"method": "r²SCAN+rVV10", "program": "dft", "energy_above_hull_meV_per_atom": 0, "magnetic_order": "none"}, "notes_on_the_results": {"notes": ["The remaining notes are on the crystal's structure and ground state.", "The ground state's bands, in r²SCAN+rVV10, touch or overlap only slightly, and that functional can close a real gap."]}, "run_times": {"this_property": ["The learned potential PET-OMat, first guess at the structure, which DFT may not use (9 atoms): 8 s on 4 vCPUs (AMD EPYC).", "The learned potential PET-OMat, screening and relaxations of candidate slabs, 4 runs (at most 112 atoms): from 30 s (1 face) to 4.7 min (16 faces) on 16 vCPUs, summing to 7.4 min.", "r²SCAN+rVV10 relaxation in a fixed cell, 3 runs (cell with vacuum): from 35 s (18 atoms, 32 k-points, 4 steps) to 77 s (36 atoms, 16 k-points, 5 steps) on 16 vCPUs (AMD EPYC), summing to 3.0 min.", "r²SCAN+rVV10 single point, 6 runs: from 30 s (9 atoms, 648 k-points) to 72 s (36 atoms, 30 k-points, cell with vacuum) on 16 vCPUs (AMD EPYC), summing to 4.8 min.", "Together these used 4.0 vCPU-hours.", "These runs were for 3 cuts of its faces together."]}}